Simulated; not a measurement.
{"formula": "Cs3Au2I7", "space_group": "I4/mmm", "property": "plasma frequency and Fermi velocity", "method": {"name": "r²SCAN+rVV10", "program": "The DFT code and BoltzTraP2 26.3.1", "known_error": "In our tests on 28 metals, its plasma frequencies missed the measured ones by 13% in the median and were mostly too high, most of all in the magnets Fe and FeSn, at 1.7 and 2.6 times the measured."}, "notes": ["BoltzTraP2 interpolated the bands from 119 irreducible k-points. The sums over the Fermi surface are at 300 K, without spin–orbit coupling. The plasma frequency is Drude's, unscreened. All electrons are taken to have one mean free path λ, which isn't calculated. Correlations that make electrons heavier are left out."], "caution": "The crystal's structure or ground state is in some doubt; see the notes after the results.", "values": {"plasma_frequency_eV": 2.65, "rms_fermi_velocity_1e5_m_per_s": 8.91, "resistivity_times_mean_free_path_1e-16_ohm_m2": 62.9, "lowest_plasma_frequency_eV": 0.25, "highest_plasma_frequency_eV": 3.24, "resistivity_times_mean_free_path_along_best_axis_1e-16_ohm_m2": 42.1, "resistivity_times_mean_free_path_along_worst_axis_1e-16_ohm_m2": null}, "structure": {"cell": {"a": 5.765, "c": 29.715}, "sites": [["Cs", "2a", 0, 0, 0], ["Cs", "4e", 0, 0, 0.1792], ["Au", "4e", 0, 0, 0.4039], ["I", "2b", 0, 0, 0.5], ["I", "4e", 0, 0, 0.3073], ["I", "8g", 0, 0.5, 0.0917]], "relaxed_in": "r²SCAN+rVV10", "starting_structure": "a calculated one from the Alexandria database"}, "ground_state": {"method": "r²SCAN+rVV10", "program": "dft", "energy_above_hull_meV_per_atom": 41, "magnetic_order": "none"}, "notes_on_the_results": {"notes": ["The plasma frequency is 3.24 eV in the ab plane and 0.25 along c, with a root mean square of 2.65. On their own k-mesh, these sums have 0.14 states per eV and atom at the Fermi level.", "The resistivity times λ is 42.1 × 10⁻¹⁶ Ω m² in the ab plane and 6100 along c, with a harmonic mean of 62.9. A product of over 999 isn't given as a value, since it is only rough, and the k-mesh's noise can make it far too low.", "The remaining notes are on the crystal's structure and ground state.", "In our runs, under 1% of the halogen-rich crystals that began from a measured structure were metals without moments. So the real crystal may distort, split its valences or take moments, and have a gap, though HSE06 seldom opened one in such a metal's own structure."]}, "run_times": {"this_property": ["r²SCAN+rVV10 single point with band energies, 5 runs (12 atoms, 100 k-points): from 9 s (bands at 22 k-points) to 86 s (bands at 320 k-points) on 16 vCPUs (Intel Xeon), summing to 4.1 min.", "BoltzTraP2, band interpolation and Boltzmann transport, 3 runs (12 atoms, 4 bands): from 2 s (22 irreducible k-points) to 2 s (119 irreducible k-points) on 4 vCPUs (AMD EPYC), summing to 6 s.", "Together these used 66 vCPU-minutes."]}}